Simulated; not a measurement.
{"formula": "HfVI6", "space_group": "P-31m", "property": "relaxed structure and formation energy", "method": {"name": "r²SCAN+U+rVV10 (U = 1 eV on V)", "program": "our DFT code", "known_error": "On oxides and halides with a U in our tests, it missed measured formation enthalpies by 0.03 eV per atom and volumes by 2% on average. Its competing phases and elements may have used any of our builds. Put on one zero, their energies agreed within 0.13 meV per atom in nine of ten, but about one magnetic run in fifty ended in another state."}, "notes": ["A learned potential took the relaxation's first steps, and DFT finished it. No distortion of lower symmetry was looked for, except any that an order of spins or orbitals brings, so the crystal may be unstable against one.", "The values with spin–orbit coupling rest on a further run, with no atom moved and the spins started along c. All the others leave it out. In our tests on six compounds, our DFT code and VASP differed by 0.01 eV per atom on average in the coupling's effect on the formation energy.", "The hull is built from a list of measured and predicted phases of these elements, in the same method. Most of those were relaxed by a learned potential and then loosely by DFT, which in a few left the potential's cell as it was.", "The energies of the metals with a U, and of O₂, F₂ and Cl₂, each have a shift that is fitted to measured formation enthalpies.", "The formation energy is relative to hcp Hf, V's fitted energy and solid I₂.", "Our list of phases has no other structure of this formula, so none was compared.", "Its gap is called direct or indirect in the zone of the magnetic cell, which is twice as large as the crystal's primitive cell and folds its bands.", "In our tests on five chlorides and bromides, the gap in r²SCAN with a U was up to 1.5 eV too narrow.", "r²SCAN+U+rVV10 can choose the wrong magnetic order, or give one to a crystal that really has none."], "structure": {"cell": {"a": 7.179, "c": 6.748}, "sites": [["Hf", "1a", 0, 0, 0], ["V", "1b", 0, 0, 0.5], ["I", "6k", 0.3186, 0, 0.2497]], "relaxed_in": "r²SCAN+U+rVV10 (U = 1 eV on V)", "before_relaxation": {"source": "a calculated one, made by putting other elements into a structure from the Materials Project or the Crystallography Open Database and relaxing it with the learned potential PET-OMat", "space_group": "P-31m", "cell": {"a": 7.709, "c": 6.828}, "sites": [["Hf", "1a", 0, 0, 0], ["V", "1b", 0, 0, 0.5], ["I", "6k", 0.2943, 0, 0.2533]]}}, "values": {"formation_energy_eV_per_atom": -0.929, "energy_above_hull_meV_per_atom": 1, "band_gap_eV": 1.94, "gap_is_direct": false, "least_direct_gap_eV": 1.98, "density_g_per_cm3": 5.46, "volume_Å3_per_atom": 37.64, "magnetic_order": "antiferromagnetic", "kind_of_order_is_decided_in_this_method": true, "net_moment_μB_per_formula_unit": 0.0, "formation_energy_with_spin_orbit_eV_per_atom": -0.913, "band_gap_with_spin_orbit_eV": 1.86, "dimensions_of_bonding": 1, "is_polar": false, "nearest_neighbours_Å": {"Hf–I": 2.84, "V–I": 2.84}, "neighbours": {"Hf": "6 I at 2.84 Å and 2 V at 3.37 Å [HfI₆ octahedron]", "V": "6 I at 2.84 Å and 2 Hf at 3.37 Å [VI₆ octahedron]", "I": "1 Hf at 2.84 Å and 1 V at 2.84 Å (Hf–I–V 73°)"}, "lowest_mixture_of_other_formulas": [{"formula": "HfI4", "space_group": "C2/c", "share_of_atoms": 0.625, "formation_energy_eV_per_atom": -1.024, "structure_is_from": "the Materials Project"}, {"formula": "VI2", "space_group": "P-3m1", "share_of_atoms": 0.375, "formation_energy_eV_per_atom": -0.774, "structure_is_from": "the Materials Project"}], "energy_above_that_mixture_meV_per_atom": 1}, "notes_on_the_results": {"notes": ["Through its 6 I, Hf shares faces with 2 V. Through its 6 I, V shares faces with 2 Hf.", "The strongest bonds, judged by their lengths, form chains, and the shortest contact between those is I–I at 4.24 Å.", "Occupations of the d shells' natural orbitals, out of 1 for each spin, with U = 1 eV on V: V, majority 0.99 × 2, 0.89, 0.22 × 2 and minority 0.15 × 2, 0.04, 0.03 × 2."]}, "run_times": {"relaxation_and_ground_state": ["Our DFT code, r²SCAN+U+rVV10 single point, 8 runs (spin-polarised): from 7 s (8 atoms, 24 k-points, light settings) to 41 s (16 atoms, 12 k-points, light settings) on 4 vCPUs, summing to 2.8 min.", "Our DFT code, r²SCAN+U+rVV10 single point, 3 runs (16 atoms, spin-polarised, light settings): from 9 s (40 k-points) to 26 s (48 k-points) on 16 vCPUs, summing to 57 s.", "Our DFT code, r²SCAN+U+rVV10 relaxation, 4 runs (spin-polarised): from 6 s (8 atoms, 4×4×4 k-mesh, 2 steps) to 15 s (16 atoms, 75 k-points, 3 steps) on 16 vCPUs (AMD EPYC), summing to 38 s.", "Our DFT code, r²SCAN+U+rVV10 single point (8 atoms, 3×3×3 k-mesh, light settings): 16 s on 4 vCPUs (AMD EPYC).", "Our DFT code, r²SCAN+U+rVV10 single point with band energies, 4 runs (16 atoms, spin-polarised): from 16 s (12 k-points, bands at 8 k-points) to 72 s (75 k-points, bands at 19 k-points) on 16 vCPUs, summing to 2.1 min.", "Our DFT code, r²SCAN+U+rVV10+SOC single point with band energies (16 atoms, 12 k-points, bands at 8 k-points): 37 s on 16 vCPUs (Intel Xeon).", "Together these used 82 vCPU-minutes."]}}